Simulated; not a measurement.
{"formula": "Ag2Al2Se3S", "space_group": "C2", "property": "point defect", "of": {"defect": "Se vacancy", "site": ["Se", "2a", 0, 0.7069, 0]}, "method": {"name": "HSE06 supercell at one k-point, with the atoms held where r²SCAN left them after a search in PBEsol, and corrected for its size", "program": "VASP 6.6.1, with our DFT code for the band gap and the permittivities, and pydefect 0.10.1 for the correction", "known_error": "Seven anion vacancies' levels were 0.5 eV from measured ones on average."}, "notes": ["Only the nearest neighbours are listed, so longer bonds may be left out.", "The remaining notes are on the crystal's structure and ground state.", "r²SCAN puts Cu's and Ag's filled d levels too high, so such a compound's gap is typically 0.6 to 1.1 eV too narrow, and can close."], "caution": "Some of these results are doubtful; see the notes after them.", "values": {"host_band_gap_eV": 2.5, "stable_charges": [2, 0, -1], "transition_levels": [{"charges": "+2/0", "above_valence_band_eV": 0.97, "below_conduction_band_eV": 1.53}, {"charges": "0/-1", "above_valence_band_eV": 2.1, "below_conduction_band_eV": 0.4}]}, "structure": {"cell": {"a": 12.223, "b": 5.982, "c": 5.883, "beta": 118.28}, "sites": [["Ag", "4c", 0.1158, 0, 0.8415], ["Al", "4c", 0.1233, 0.489, 0.3775], ["Se", "2a", 0, 0.7069, 0], ["Se", "4c", 0.2539, 0.7348, 0.7204], ["S", "2b", 0, 0.296, 0.5]], "relaxed_in": "r²SCAN", "starting_structure": "a calculated one from the Open Quantum Materials Database"}, "ground_state": {"method": "r²SCAN", "program": "our DFT code", "energy_above_hull_meV_per_atom": 3, "magnetic_order": "none"}, "notes_on_the_results": {"notes": ["Charges from +2 to −2 were calculated, in a supercell of 48 atoms whose images lie 10.9 Å apart. There, at one mean-value k-point, away from Γ, VASP relaxed 16 defect structures with PBEsol, and then, with r²SCAN, the best at each charge that the defect held. A relaxation stops, often at its first step in the second functional, once it is predicted to gain under 4 meV more in the first or 8 meV in the second, and that gain is counted. One that runs out of steps may have up to 50 meV left. The size correction (after Kumagai and Oba) uses a static permittivity of 8.0 to 8.5 by axis. Of two sites it is on the one that is lowest at a charge of +2, by 0.03 eV in PBEsol. Its other charges were started only there, and on another site its levels may differ.", "VASP then ran HSE06 on five of the defect's structures and on the perfect cell, with the atoms held. Those are the states that were stable in r²SCAN or might become so, and the hybrid hasn't tested any other charge. The valence-band top is the perfect cell's highest level, moved by r²SCAN's step from its k-point to the true top, and the gap of 2.5 eV is HSE06's by our DFT code.", "As the Fermi level rises through the gap, the defect's charge goes from +2 to 0, then −1. (+2/0) lies 0.97 eV above the valence-band top and 1.53 eV below the conduction-band bottom. It takes more than one electron at once (negative U), and there the charge +1 lies 0.88 eV higher. (0/−1) lies 2.10 eV above the valence-band top and 0.40 eV below the conduction-band bottom.", "Counting from the valence-band top, the study from r²SCAN's energies, in the same gap, has (+2/0) at 0.81 eV; (0/−1) at 2.08 eV.", "At a charge of +2, one Al atom nearby moves 1.0 Å away from the site, and then has 1 S at 2.21 Å and 2 Se at 2.31 to 2.34 Å, while one other Al atom moves 1.0 Å away from the site. At a charge of 0, one Ag atom nearby moves 1.6 Å towards the site, and then has 1 Ag at 2.64 Å, 2 Se at 2.69 to 3.10 Å and 2 Al at 2.79 to 2.88 Å, while one other Ag atom moves 1.6 Å towards the site. At a charge of −1, with one unpaired electron and 63% of the atoms' spin on two Al, two Ag and one Se, one Ag atom nearby moves 1.7 Å towards the site, and then has 2 Al at 2.64 to 2.87 Å, 2 Ag at 2.65 to 3.31 Å and 2 Se at 2.74 to 3.16 Å, while one other Ag atom moves 1.6 Å towards the site.", "HSE06 often makes so wide a gap too narrow, by a few tenths of an eV or, in the widest, by over 2 eV, so levels may lie further from one edge or both than is given, and one just inside the true gap may be missed."]}, "run_times": {"this_property": ["Our DFT code, r²SCAN single point (8 atoms, 60 k-points): 11 s on 4 vCPUs (AMD EPYC).", "Our DFT code, HSE06 single point with band energies (8 atoms, 60 k-points, bands at 3 k-points): 76 s on 16 vCPUs (AMD EPYC).", "Our DFT code, r²SCAN single point with band energies (8 atoms, 5×5×5 k-mesh, bands at 4 k-points): 15 s on 4 vCPUs (AMD EPYC).", "Our DFT code, r²SCAN DFPT Γ-point phonons, permittivity and Born charges with their ground state (8 atoms, 75 k-points, further k-points of its own for the field's response): 47 s on 16 vCPUs (AMD EPYC).", "pydefect, finite-size charge corrections, 20 runs: 2 to 4 s each on 4 vCPUs, summing to 56 s.", "Its runs, timed or not, include those on the perfect crystal, and the semilocal search for the defect's structures."]}}